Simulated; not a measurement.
{"formula": "ZrRuTe", "space_group": "F-43m", "property": "shifts of the vibrations at Γ with pressure", "method": {"name": "harmonic modes at Γ, from force constants by perturbation theory in r²SCAN, in cells with 2% less and more volume, with the shape and atoms relaxed", "program": "The DFT code, with our own scripts for the modes and their slopes", "known_error": "In our tests on 14 insulators without moments, half of 62 measured slopes, all under 10 cm⁻¹ per GPa, were met within 0.4, and nine in ten within 1.1."}, "notes": ["A Grüneisen parameter is −d ln ν/d ln V, and a slope is that times the frequency over the bulk modulus, both at zero pressure and 0 K.", "Polar modes are taken at their transverse frequencies.", "In our tests, two codes' Grüneisen parameters differed by up to 0.15 for lines above 170 cm⁻¹, and mostly by up to 0.4 for those from 90 to 150, and none under 90 was compared.", "The values leave out spin–orbit coupling.", "The remaining notes are on the crystal's structure and ground state.", "The gap in r²SCAN is typically 20 to 30% too narrow, by our tests."], "values": {"highest_mode_slope_cm-1_per_GPa": 3.0, "highest_mode_gruneisen_parameter": 2.12, "least_gruneisen_parameter_of_modes_from_50_cm-1": 1.94, "modes": [{"frequency_cm-1": 181, "symmetry": "T2", "allowed_in": "Raman and infrared", "gruneisen_parameter": 1.94, "slope_cm-1_per_GPa": 2.3, "kinetic_energy_and_motion": "Te 60%, Zr 24%, Ru 16%; stretches Ru–Te"}, {"frequency_cm-1": 210, "symmetry": "T2", "allowed_in": "Raman and infrared", "gruneisen_parameter": 2.12, "slope_cm-1_per_GPa": 3.0, "kinetic_energy_and_motion": "Ru 52%, Zr 48%"}], "bulk_modulus_GPa": 151}, "structure": {"cell": {"a": 6.292}, "sites": [["Zr", "4a", 0, 0, 0], ["Ru", "4c", 0.25, 0.25, 0.25], ["Te", "4b", 0.5, 0.5, 0.5]], "relaxed_in": "r²SCAN", "starting_structure": "a calculated one from the Open Quantum Materials Database"}, "ground_state": {"method": "r²SCAN", "program": "dft", "energy_above_hull_meV_per_atom": 0, "magnetic_order": "none"}, "notes_on_the_results": {"notes": ["A separate calculation of its harmonic spectrum, by frozen waves, found no imaginary mode at its own wavevectors."]}, "run_times": {"this_property": ["r²SCAN relaxation in a fixed cell, 3 runs (3 atoms, 9×9×9 k-mesh, 1 step): 7 to 8 s each on 4 vCPUs (AMD EPYC), summing to 22 s.", "r²SCAN DFPT Γ-point phonons with their ground state, 3 runs (3 atoms, 7×7×7 k-mesh): 17 to 20 s each on 4 vCPUs (Intel Xeon), summing to 55 s.", "Together these used 5.1 vCPU-minutes."]}}